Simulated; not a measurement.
{"formula": "TaNb2Fe8Al", "space_group": "P3m1", "property": "magnetic ground state among collinear orders", "method": {"name": "r²SCAN", "program": "dft", "known_error": "On metals of V to Ni other than oxides and halides in our tests, it told rightly whether a magnet has a net moment or is an antiferromagnet in 82 of 96, made strong magnets' net moments 14% too large on average, and gave moments to 13 of 22 that have no magnetic order. Its competing phases and elements may have used any of our builds. Put on one zero, their energies agreed within 0.13 meV per atom in nine of ten, but about one magnetic run in fifty ended in another state."}, "notes": ["The moments are spins alone, and a site's is that within a sphere whose radius is about 0.4 of its atom's shortest bond.", "A label such as Nb1 counts that element's sites, in the structure's order.", "The values with spin–orbit coupling rest on a further run, with no atom moved and the spins started along c. All the others leave it out.", "The polarisation is averaged over about 0.1 eV.", "Moments that are too large can reverse the polarisation's sign, as they do in iron.", "r²SCAN puts the magnetic metals Cr, Fe and Co too low in energy beside many of their compounds, so one that has been made can seem unstable, most of all where that element is among its competing phases.", "In our tests r²SCAN made most magnetic metals' net moments too large, a few by over half. A weak moment can be several times too large, and even a large one may not be real."], "caution": "Some of these results are doubtful; see the notes after them.", "structure": {"cell": {"a": 4.843, "c": 7.867}, "sites": [["Ta", "1a", 0, 0, 0], ["Nb", "1a", 0, 0, 0.3835], ["Nb", "1b", "1/3", "2/3", 0.8757], ["Fe", "1c", "2/3", "1/3", 0.4417], ["Fe", "1c", "2/3", "1/3", 0.9417], ["Fe", "3d", 0.4971, 0.5029, 0.191], ["Fe", "3d", 0.8349, 0.1651, 0.6903], ["Al", "1b", "1/3", "2/3", 0.5005]], "relaxed_in": "r²SCAN", "starting_structure": "a calculated one, made by putting other elements into a structure from the Materials Project or the Crystallography Open Database and relaxing it with the learned potential PET-OMat"}, "values": {"magnetic_order": "ferrimagnetic", "kind_of_order_is_decided_in_this_method": true, "net_moment_μB_per_formula_unit": 15.92, "magnetisation_T": 1.16, "site_moments_μB": {"Ta": -0.38, "Nb1": -0.74, "Nb2": -0.54, "Fe1": 2.44, "Fe2": 2.49, "Fe3": 2.39, "Fe4": 2.4, "Al": -0.11}, "spin_polarisation_at_fermi_level_percent": 28, "with_spin_orbit": {"sizes_of_spin_moments_μB": {"Ta": 0.37, "Nb": {"from": 0.55, "to": 0.74}, "Fe": 2.41}, "net_spin_moment_μB_per_formula_unit": 15.9}, "without_it_on_the_same_k_points": {"sizes_of_spin_moments_μB": {"Ta": 0.38, "Nb": {"from": 0.55, "to": 0.74}, "Fe": 2.41}, "net_spin_moment_μB_per_formula_unit": 15.92}, "list_of_orders": [{"order": "parallel spins on Fe1, Fe2, Fe3 and Fe4 with Nb1 and Nb2 opposed", "energy_meV_per_magnetic_atom": 0}, {"order": "spins opposed in none of the Fe1–Fe4 pairs at 2.41 Å, all of the Fe2–Fe3 pairs at 2.42 Å, none of the Fe2–Fe4 pairs at 2.43 Å and none of the Fe1–Fe3 pairs at 2.43 Å", "energy_meV_per_magnetic_atom": 10.8}, {"order": "spins opposed in all of the Fe1–Fe4 pairs at 2.41 Å, all of the Fe2–Fe3 pairs at 2.42 Å, none of the Fe2–Fe4 pairs at 2.43 Å and none of the Fe1–Fe3 pairs at 2.43 Å", "energy_meV_per_magnetic_atom": 30}]}, "ground_state": {"method": "r²SCAN", "program": "dft", "energy_above_hull_meV_per_atom": 40}, "notes_on_the_results": {"notes": ["By their coarse meshes of k-points, the list's energies can be several meV off.", "This is the lowest state found from 29 collinear starts. The list's distances and energies, per Fe, are from rougher runs with fewer k-points, on the structure relaxed from parallel spins. With the two compared states relaxed and with the full k-points, the best other state whose large spins aren't parallel lies 8.0 meV per Fe higher. The list leaves out further states, from +30 up."]}}